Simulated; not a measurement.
{"formula": "K5TlF8", "space_group": "I-4", "property": "spin–orbit splittings at the band edges", "method": {"name": "r²SCAN with spin–orbit coupling", "program": "dft", "known_error": "In our tests on 11 semiconductors with no atom heavier than tellurium, r²SCAN's split-off energies were typically 5% under the measured ones (in Carrier and Wei, arXiv:cond-mat/0403409), while its gaps are usually too narrow, and its spin splittings have had only one test against measurement (Sakano et al., arXiv:1205.3005)."}, "notes": ["The bands, and so the gap, were made self-consistent with spin–orbit coupling, with no atom moved.", "Coordinates of k are in the reciprocal axes of the conventional cell.", "The remaining notes are on the crystal's structure and ground state.", "The gap of a halide in r²SCAN is typically 25 to 35% too narrow, by our tests."], "values": {"r²SCAN_gap_without_the_coupling_eV": 3.68, "r²SCAN_gap_with_the_coupling_eV": 3.68, "valence_top_at": "zone-boundary point k = (0, 0, 1)", "conduction_bottom_at": "Γ", "valence_spin_splitting_meV": 0, "valence_spin_splitting_coefficient_α_eV_Å": "under 0.05", "conduction_spin_splitting_meV": 0, "conduction_spin_splitting_coefficient_α_eV_Å": "under 0.05"}, "structure": {"cell": {"a": 7.588, "c": 7.658}, "sites": [["K", "2a", 0, 0, 0], ["K", "8g", 0.1163, 0.2515, 0.6395], ["Tl", "2c", 0, 0.5, 0.25], ["F", "8g", 0.0652, 0.3383, 0.9882], ["F", "8g", 0.072, 0.2169, 0.3089]], "relaxed_in": "r²SCAN", "starting_structure": "a calculated one from the Alexandria database"}, "ground_state": {"method": "r²SCAN", "program": "dft", "energy_above_hull_meV_per_atom": 30, "magnetic_order": "none"}, "notes_on_the_results": {"notes": ["Without the coupling, neither edge is a threefold level that lies clear of the other bands, so no split-off energy is given.", "Spins at the valence edge: the band's two branches lie within 1 meV of each other. Near the zone-boundary point k = (0, 0, 1) they have no splitting that is linear in k, or one with a coefficient under 0.05 eV Å.", "Spins at the conduction edge: the band's two branches lie within 1 meV of each other. Near Γ they have no splitting that is linear in k, or one with a coefficient under 0.05 eV Å."]}, "run_times": {"this_property": ["r²SCAN+SOC single point with band energies (14 atoms, 45 k-points, with a search for the band edges over many further k-points): 41 s on 16 vCPUs (Intel Xeon)."]}}